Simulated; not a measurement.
{"formula": "ZnGaAlTe4", "space_group": "I-4", "property": "surface energy and band edges", "of": {"face": "(1 1 0)", "termination": "half a plane of GaTe2, with Te at 1.99 Å beneath it as cut"}, "method": {"name": "r²SCAN+rVV10 on a slab, with HSE06 for the band edges that are marked so", "program": "dft", "known_error": "In our tests on ten faces, ionisation energies were on average 0.4 eV off in HSE06 and 0.8 in r²SCAN, and up to 1.1 and 1.7 too low (MgO), and seven faces' affinities 0.3 and 0.4 eV off on average, and up to 0.9 and 1.2; the surface energy is untested."}, "notes": ["The band edges are the crystal's own, and leave out the face's states in the gap.", "The cut leaves half of one plane on each side, and a face that ends in a whole plane can have very different values.", "The cut breaks 2.0 Al–Te (2.63 Å), 2.0 Ga–Te (2.63 Å) and 2.0 Zn–Te (2.65 Å) bonds per nm², for the two new faces together.", "The slab is bare and stoichiometric. A learned potential (PET-OMat) chose its cut and starting positions, from which r²SCAN+rVV10 relaxed it, with its middle held. A reconstruction may have been missed.", "The remaining notes are on the crystal's structure and ground state.", "The gap in r²SCAN+rVV10 is typically 20 to 30% too narrow, by our tests.", "With spin–orbit coupling a gap in r²SCAN+rVV10 is usually too narrow, so it needn't be nearer the real one than the gap without."], "caution": "Some of these results are doubtful; see the notes after them.", "values": {"surface_energy_J_per_m2": 0.61, "ionisation_energy_eV": 5.83, "electron_affinity_eV": 4.33, "ionisation_energy_hse06_eV": 6.07, "electron_affinity_hse06_eV": 4.13, "gap_at_face_eV": 1.1, "filled_surface_states_above_valence_top_eV": 0.4, "tensile_surface_stress_averaged_over_directions_N_per_m": 0.3, "outer_atoms_move_out_from_slab_middle_A": {"Te": {"least": -0.07, "greatest": 0.08}, "Ga": -0.46}}, "structure": {"cell": {"a": 5.985, "c": 11.837}, "sites": [["Zn", "2a", 0, 0, 0], ["Ga", "2c", 0, 0.5, 0.25], ["Al", "2b", 0, 0, 0.5], ["Te", "8g", 0.2341, 0.263, 0.6328]], "relaxed_in": "r²SCAN+rVV10", "starting_structure": "a calculated one from the Open Quantum Materials Database", "slab": {"atoms": 84, "thickness_A": 25.4, "surface_cell": {"a": 8.46, "b": 11.84, "gamma": 90.0}}}, "ground_state": {"method": "r²SCAN+rVV10", "program": "dft", "energy_above_hull_meV_per_atom": 1, "magnetic_order": "none"}, "notes_on_the_results": {"notes": ["Relaxing moves Te atoms by up to 1.2 Å, so the values are of a face that has rearranged, and may no longer end as it was cut.", "The final run, on a finer mesh than the relaxation's, leaves forces of up to 0.08 eV/Å, so the moves are rough.", "The values leave out spin–orbit coupling, which takes the crystal's gap from 1.50 to 1.24 eV, and can move both band edges.", "Another cut of this face gives 0.59 J/m², as the mean of its two sides.", "Another cut of this face, which the learned potential puts about as low or lower, wasn't calculated to the end or failed a check."]}, "run_times": {"this_property": ["The learned potential PET-OMat, first guess at the structure, which DFT may not use (7 atoms): 7 s on 4 vCPUs (AMD EPYC).", "The learned potential PET-OMat, screening and relaxations of candidate slabs, 4 runs (at most 128 atoms): from 59 s (1 face) to 4.0 min (14 faces) on 16 vCPUs (AMD EPYC), summing to 7.2 min.", "r²SCAN+rVV10 single point, 31 runs: from 10 s (56 atoms, 2 k-points, cell with vacuum) to 5.4 min (42 atoms, 50 k-points, cell with vacuum) on 16 vCPUs, summing to 44 min.", "r²SCAN+rVV10 single point, 5 runs: from 16 s (7 atoms, 60 k-points) to 31 s (7 atoms, 80 k-points) on 4 vCPUs (Intel Xeon), summing to 1.8 min.", "r²SCAN+rVV10 relaxation in a fixed cell, 6 runs (cell with vacuum): from 49 s (56 atoms, 6 k-points, 6 steps) to 4.2 min (84 atoms, 6 k-points, 6 steps) on 16 vCPUs, summing to 14 min.", "r²SCAN+rVV10 single point with band energies, 3 runs (cell with vacuum): from 2.0 min (84 atoms, 6 k-points, bands at 14 k-points) to 7.4 min (84 atoms, 6 k-points, bands at 17 k-points) on 16 vCPUs, summing to 13 min.", "r²SCAN+rVV10 single point with band energies, 2 runs (7 atoms, bands at 1 k-point): 9 s (32 k-points) and 10 s (75 k-points) on 4 vCPUs (Intel Xeon).", "HSE06 single point with band energies (7 atoms, 75 k-points, bands at 4 k-points): 24 s on 16 vCPUs (Intel Xeon).", "HSE06 single point, 3 runs (cell with vacuum): from 2.2 min (56 atoms, 2 k-points) to 7.0 min (56 atoms, 4 k-points) on 16 vCPUs, summing to 12 min.", "Together these used 24 vCPU-hours.", "These runs were for 9 cuts of its faces together."]}}